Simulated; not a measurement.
{"formula": "Eu2HI2F", "space_group": "P-4m2", "property": "refractive index and optical absorption", "method": {"name": "r²SCAN+rVV10 by independent particles, moved to HSE06's gap, without excitons, local fields, phonons or spin–orbit coupling", "program": "dft", "known_error": "We have no test on magnets, and in our tests on 54 other crystals with direct gaps over 1.2 eV, it missed the refractive index measured below the gap by 3% on average."}, "notes": ["Spin–orbit coupling, which is left out, narrows the band gap by an estimated 0.26 eV, and may move the onsets by as much.", "The onsets share the error of HSE06's gap. In our tests on three rock-salt chalcogenides of divalent europium, HSE06's gap was 1 to 1.5 eV narrower than the measured one, and we have no test on its other compounds.", "The remaining notes are on the crystal's structure and ground state.", "r²SCAN can make the volume of a compound of divalent Eu 5% too small.", "r²SCAN puts europium's filled 4f states too high, so the real gap may be much wider than r²SCAN's.", "With spin–orbit coupling a gap in r²SCAN+rVV10 is usually too narrow, so it needn't be nearer the real one than the gap without.", "r²SCAN+rVV10 can choose the wrong magnetic order, or give one to a crystal that really has none."], "values": {"refractive_index_at_long_wavelengths": 2.03, "electronic_permittivity": 4.11, "refractive_index_at_589_nm": 2.11, "refractive_index_at_589_nm_by_polarisation": {"across c": 2.12, "along c": 2.08}, "birefringence_at_long_wavelengths": 0.044, "birefringence_at_589_nm": 0.045, "abbe_number": 15, "onset_of_direct_absorption_at_1_per_μm_eV": 3.08, "onset_above_band_gap_eV": 0.12, "onset_of_direct_absorption_at_10_per_μm_eV": 3.43, "direct_absorption_at_589_nm_per_μm": 0, "efficiency_of_an_ideal_solar_cell_0.5_μm_thick_by_direct_absorption_percent": 3.6}, "structure": {"cell": {"a": 4.209, "c": 8.542}, "sites": [["Eu", "2g", 0, 0.5, 0.152], ["H", "1a", 0, 0, 0], ["I", "2g", 0, 0.5, 0.6698], ["F", "1b", 0.5, 0.5, 0]], "relaxed_in": "r²SCAN+rVV10", "starting_structure": "a calculated one from the Open Quantum Materials Database"}, "ground_state": {"method": "r²SCAN+rVV10", "program": "dft", "energy_above_hull_meV_per_atom": 2, "magnetic_order": "ferromagnetic"}, "notes_on_the_results": {"notes": ["Every transition is moved up by 1.98 eV, which makes the least direct gap 3.05 eV, as in HSE06. The band gap in HSE06 is 2.96 eV, and without phonons nothing is absorbed between the two.", "The transition across r²SCAN+rVV10's least direct gap, at Γ, is weak: its Kane energy 2|p|²/m is 0.18 eV, as a mean over polarisations (0.20 across c and 0.15 along c). That is summed over the 3 transitions within about 0.03 eV of the lowest. No transition at that point up to 3.0 eV higher has a mean Kane energy of 1 eV.", "The polarisations' onsets lie close together: their spread, from where one reaches 1 per μm to where all do, is 0.02 eV.", "Up to 10 eV, the mean ε₂, smoothed by 0.1 eV, has peaks of 2.2 at 4.0 eV and 7.0 at 8.1 eV.", "Sunlight (AM1.5G) offers 2.1 mA/cm² above the band gap of 2.96 eV, of which a film 500 nm thick on a mirror, with no reflection at its front, absorbs 1.5 by direct transitions. With only the radiative loss of a perfect absorber with that gap, a film's efficiency would be 3.6%. That is as uncertain as the absorption near the edge.", "The shift exceeds the gap that it corrects, so the strength of the absorption near the edge is uncertain. Where that absorption is strong, the index is uncertain too, even at long wavelengths. In a magnet one shift for all transitions is crude, and those within an ion's own shell, which colour many such crystals, are missing. Local fields would lower the index and the absorption most for light polarised perpendicular to its layers. In our tests on four layered semiconductors, that index less the one within the layers was 0.2 to 0.6 too high, so a large birefringence may be half the real one, and a small one many times too small or of the wrong sign. If p, d or f levels of I form a band edge, spin–orbit coupling mixes them, which can brighten a weak or forbidden transition, though not one that parity forbids. r²SCAN+rVV10 misplaces the f levels of Eu, so the transitions from or to them are unreliable."]}, "run_times": {"this_property": ["HSE06 single point with band energies (6 atoms, 75 k-points, bands at 8 k-points, spin-polarised): 32 s on 16 vCPUs (Intel Xeon).", "r²SCAN+rVV10 single point with independent-particle optics (6 atoms, 512 k-points, 98 bands, k·p interpolation between the k-points, spin-polarised): 3.5 min on 4 vCPUs (Intel Xeon).", "r²SCAN+rVV10 single point with independent-particle optics (6 atoms, 512 k-points, 1 k-point for the optics, 34 empty bands, spin-polarised): 2.6 min on 4 vCPUs (Intel Xeon).", "Together these used 33 vCPU-minutes."]}}